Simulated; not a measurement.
{"formula": "Nb3VMo4", "space_group": "Pmmm", "property": "optical response and colour of a metal", "method": {"name": "r²SCAN", "program": "dft", "known_error": "In our tests on 21 metals, its reflectance near 633 nm missed the measured one by 4 percentage points in the median, but by 19 to 28 in copper, TiN and AuAl₂, and in an earlier test by 38 in VN."}, "notes": ["The spectrum is that of independent particles, without local fields or spin–orbit coupling. The free electrons' damping isn't calculated, but taken as 0.1 eV. The transitions between bands are smeared by 0.1 eV, and their lifetimes, which would smooth peaks and dips, are left out.", "A reflectance is a flat surface's at normal incidence, and the colour is that of its mirror reflection in daylight. They and ε are means over polarisations. The film is free-standing and has that mean ε, and the sunlight is AM1.5G. The sphere is far smaller than the wavelength, and a value for a range is a mean over photon energy.", "The lowest plasmon is taken as the first energy at which ε₁ rises through zero with an ε₂ under 2, or under 5 if that zero is sharp. The strongest peak of energy loss can lie far higher. Over 8 eV ε₁ often grazes zero, so the plasmon can be many eV wide, and another zero could have counted. Its energy hasn't been tested against measurement."], "structure": {"cell": {"a": 3.189, "b": 4.503, "c": 8.973}, "sites": [["Nb", "1a", 0, 0, 0], ["Nb", "2r", 0, 0.5, 0.2551], ["V", "1c", 0, 0, 0.5], ["Mo", "1f", 0.5, 0.5, 0], ["Mo", "1h", 0.5, 0.5, 0.5], ["Mo", "2s", 0.5, 0, 0.2588]], "relaxed_in": "r²SCAN", "starting_structure": "a calculated one from the Alexandria database"}, "values": {"unscreened_plasma_energy_of_free_electrons_eV": 7.61, "least_unscreened_plasma_energy_over_polarisations_eV": 6.86, "polarisation_of_plasmon_and_onset": "along a", "lowest_plasmon_eV": 11.14, "interband_onset_eV": null, "reflectance_percent": {"450 nm": 57, "550 nm": 59, "633 nm": 58, "650 nm": 59}, "permittivity_at_633_nm": {"ε1": -2.2, "ε2": 23}, "interband_ε2": {"0.5 eV": 72, "0.75 eV": 42, "1 eV": 32, "1.25 eV": 31, "1.5 eV": 28, "2 eV": 23, "3 eV": 19, "5 eV": 19}, "plasmonic_quality_−ε1/ε2_at_633_nm": 0.1, "colour_CIELAB": {"L*": 81, "a*": -2, "b*": 1, "C*": 2}, "sunlight_absorbed_by_an_opaque_piece_percent": 32, "daylight_through_a_10_nm_film_percent": 17, "width_of_hyperbolic_range_eV": 0.0, "absorption_of_a_small_sphere_in_water_um2_per_um3": {"400 to 700 nm": 11, "700 to 1350 nm": 3.8}, "mean_interband_ε2_from_800_to_2500_nm": 38}, "ground_state": {"method": "r²SCAN", "program": "dft", "energy_above_hull_meV_per_atom": 25, "magnetic_order": "none"}, "notes_on_the_results": {"notes": ["The free electrons' plasma energy is 7.61 eV (8.1 along a, 7.8 along b and 6.9 along c). The plasmon is given for light polarised along a, where the crystal conducts best. That polarisation's ε₁ first rises through zero at 2.04 eV, but with an ε₂ of 24 that is too damped to count as a plasmon. The lowest zero that is sharp, or has little loss, is the plasmon at 11.14 eV.", "Up to 8 eV, the mean ε₂ of the transitions between bands has a local peak of 24 at 4.0 eV. For light polarised along a, the ε₂ of the transitions between bands is already over 1 at 0.3 eV, the lowest energy that is looked at, so no onset is given. A clear window, in which it stays under 1 just above the plasmon, is looked for only where the plasmon lies under 5 eV.", "The absorption of a small sphere of it in water has no strong, clear peak between 0.5 and 5 eV, but rises to 25 μm² per μm³ by 5 eV. The sphere's plasmon needs ε₁ near −3.5 and a small ε₂.", "From 3.69 eV to 3.94 eV, ε₁ is negative for one polarisation and positive for another, and that is the widest of several such stretches. But to count as hyperbolic it has to be larger in size than ε₂ in both, and no such range is 0.05 eV wide. Within that stretch it comes nearest at 3.91 eV, where ε is 0.57 + 25i along a, 1.2 + 26i along b and −0.89 + 22i along c."]}, "run_times": {"this_property": ["r²SCAN single point with independent-particle optics (8 atoms, 448 k-points, 224-point k-mesh for the optics, 136 bands, k·p interpolation between the k-points): 2.1 min on 4 vCPUs (AMD EPYC)."]}}